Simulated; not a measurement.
{"formula": "Ba2PtGe", "space_group": "Amm2", "property": "band gap", "method": {"name": "HSE06, without phonons or spin–orbit coupling", "program": "dft", "known_error": "In our tests HSE06 closed several narrow gaps, of up to 0.3 eV, and an optical one of 0.75 eV. A zero can also be false where the real crystal has a lower symmetry."}, "values": {"band_gap_eV": 0.0, "band_gap_with_spin_orbit_eV": null}, "structure": {"cell": {"a": 4.64, "b": 5.045, "c": 10.918}, "sites": [["Ba", "2a", 0, 0, 0], ["Ba", "2b", 0.5, 0, 0.2962], ["Pt", "2a", 0, 0, 0.6957], ["Ge", "2b", 0.5, 0, 0.6082]], "relaxed_in": "r²SCAN", "starting_structure": "a calculated one from the Alexandria database"}, "ground_state": {"method": "r²SCAN", "program": "dft", "energy_above_hull_meV_per_atom": 60, "band_gap_eV": 0.0, "band_gap_with_spin_orbit_eV": 0.0, "magnetic_order": "none"}, "notes_on_the_results": {"notes": ["HSE06 with spin–orbit coupling wasn't run, since so plain a metal would have no gap with it either."]}, "run_times": {"this_property": ["HSE06 single point with band energies (4 atoms, 162 k-points, bands at 14 k-points): 38 s on 16 vCPUs (Intel Xeon)."]}}